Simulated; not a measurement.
{"formula": "SrCa3O4", "space_group": "Pm-3m", "property": "point defect", "of": {"defect": "O vacancy", "site": ["O", "3d", 0.5, 0, 0]}, "method": {"name": "r²SCAN supercell at one k-point, searched from several starting structures in PBEsol, corrected for its size, and set against HSE06's band edges", "program": "VASP 6.6.1, with our DFT code for the band edges and the permittivity, and pydefect 0.10.1 for the correction", "known_error": "Seven anion vacancies' levels were 0.6 eV from measured ones on average; formation energies were 0.5 eV off for Schottky and Frenkel pairs, nearly all in halides, and a like calculation of neutral oxygen vacancies was 0.8 eV off."}, "notes": ["The remaining notes are on the crystal's structure and ground state.", "The gap in r²SCAN is typically 20 to 30% too narrow, by our tests."], "caution": "Some of these results are doubtful; see the notes after them.", "values": {"host_band_gap_eV": 5.03, "stable_charges": [2, 1, 0], "further_charges_may_be_stable": true, "transition_levels": [{"charges": "+2/+1", "above_valence_band_eV": 2.1, "below_conduction_band_eV": 2.92}, {"charges": "+1/0", "above_valence_band_eV": 3.85, "below_conduction_band_eV": 1.18}], "formation_energy_with_fermi_level_at_valence_band_top_eV": {"+2": -4.82, "+1": -2.72, "0": 1.13}, "formation_energy_with_fermi_level_in_mid_gap_eV": -0.21, "growth_for_these_energies": {"favours_the_defect": "most", "chemical_potentials_from_elements_at_0_K_eV": {"O": -5.95}, "in_equilibrium_with": ["the phases into which the crystal would decompose, in its place", "elemental Sr", "solid SrO from the Materials Project"]}, "opposite_growth": {"chemical_potentials_from_elements_at_0_K_eV": {"O": -1.1}, "in_equilibrium_with": ["the phases into which the crystal would decompose, in its place", "O₂ gas at 1000 K and 1 bar"], "adds_to_formation_energy_eV": 4.85}, "unpaired_electrons": {"+2": 0, "+1": 1, "0": 0}, "capture_of_a_carrier": {"charge_before": 2, "captures": "electron", "zero_phonon_line_eV": 2.92, "relaxation_energy_eV": 0.83, "mean_phonon_energy_meV": 50, "huang_rhys_factor": 16.6, "classical_barrier_to_nonradiative_capture_eV": 1.33, "emission_peak_if_radiative_eV": 2.1, "emission_width_at_300_K_eV": 0.55}}, "structure": {"cell": {"a": 4.901}, "sites": [["Sr", "1a", 0, 0, 0], ["Ca", "3c", 0, 0.5, 0.5], ["O", "1b", 0.5, 0.5, 0.5], ["O", "3d", 0.5, 0, 0]], "relaxed_in": "r²SCAN", "starting_structure": "a calculated one from the Materials Project"}, "ground_state": {"method": "r²SCAN", "program": "our DFT code", "energy_above_hull_meV_per_atom": 45, "magnetic_order": "none"}, "notes_on_the_results": {"notes": ["Charges from +2 to 0 were calculated, in a supercell of 64 atoms whose images lie 9.8 Å apart. There, at one mean-value k-point, away from Γ, VASP relaxed six defect structures with PBEsol, and then, with r²SCAN, the best at each charge that the defect held. A relaxation stops, often at its first step in the second functional, once it is predicted to gain under 4 meV more in the first or 8 meV in the second, and that gain is counted. One that runs out of steps may have up to 50 meV left. The size correction (after Kumagai and Oba) uses a static permittivity of 18.2. Of two sites it is on the one that is lowest at a charge of +2, by 0.19 eV in PBEsol. Its other charges were started only there, and on another site its levels may differ.", "Aligned by the mean electrostatic potential, HSE06's valence-band top lies 0.77 eV below r²SCAN's, and its conduction-band bottom 0.37 eV above r²SCAN's, whose gap is 3.88 eV with the supercell's settings. Unless it is said below, a deep level stays put while those edges move, so its depth changes by that edge's shift.", "At a charge of +2, its 2 nearest Sr (at first 2.45 Å away) move about 0.1 Å outwards, and its 4 nearest Ca (at first 2.45 Å away) move about 0.2 Å outwards. At a charge of +1, with one unpaired electron and 75% of the atoms' spin on two Sr, four Ca and one O, its 2 nearest Sr (at first 2.45 Å away) move by under 0.05 Å on average, and its 4 nearest Ca (at first 2.45 Å away) move about 0.15 Å outwards. At a charge of 0, its 2 nearest Sr (at first 2.45 Å away) move by under 0.05 Å on average, and its 4 nearest Ca (at first 2.45 Å away) move about 0.05 Å outwards.", "These energies put the crystal 45 meV per atom above its competing phases of other formulas, so it is taken as level with them, which narrows the chemical potentials' range or fixes them.", "At a charge of +2 the defect can capture an electron from the conduction-band bottom, which frees 2.92 eV. The atoms then move, by 1.6 amu^½ Å in mass-weighted distance, and give 0.83 eV to phonons, so the emission peaks at 2.10 eV. Of that relaxation, 0.50 eV is the correction for the cell's size, mostly for the ions' polarisation beyond it. The motion and its forces are only those within the cell. By the forces that set off that motion, the phonons' mean energy is 50 meV, and so the Huang–Rhys factor is 17. That makes the band 0.48 eV wide at half its height in the cold, and 0.55 eV at 300 K. The two states' parabolas cross 1.3 eV up, which is the classical barrier to capture without light. Any error in HSE06's gap passes into these energies. Stiff modes rule the phonons' mean energy, so the Huang–Rhys factor is a lower bound. In our tests in GaN, this method's emission peaks were 0.15 to 0.9 eV too low.", "No run was made at a negative charge, since the search stops where PBEsol shows no level of the defect's own for more electrons, so such a state isn't ruled out.", "O₂ is taken as no richer than at 1000 K and 1 bar, and all else is at 0 K. With the Fermi level less than 2.72 eV above the valence-band top its energy is below zero, so it would form until it had pushed the Fermi level back.", "HSE06 often makes so wide a gap too narrow, by a few tenths of an eV or, in the widest, by over 2 eV, so levels may lie further from one edge or both than is given, and one just inside the true gap may be missed. The edges' error also passes into the formation energies of charged states, and of those with a shallow or localised carrier."]}, "run_times": {"this_property": ["Our DFT code, r²SCAN single point (8 atoms, 5×5×5 k-mesh): 4 s on 4 vCPUs (Intel Xeon 6975P-C).", "Our DFT code, HSE06 single point (8 atoms, 54 k-points): 6 s on 16 vCPUs (Intel Xeon).", "Our DFT code, r²SCAN single point with band energies (8 atoms, 256 k-points, bands at 4 k-points): 6 s on 4 vCPUs (Intel Xeon 6975P-C).", "Our DFT code, r²SCAN DFPT Γ-point phonons, permittivity and Born charges with their ground state (8 atoms, 5×5×5 k-mesh, further k-points of its own for the field's response): 37 s on 4 vCPUs (Intel Xeon Platinum 8375C).", "pydefect, finite-size charge corrections, 8 runs: 2 to 3 s each on 4 vCPUs (AMD EPYC), summing to 22 s.", "Its runs, timed or not, include those on the perfect crystal, and any on an element, but not those behind its hull of competing phases."]}}